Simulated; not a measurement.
{"formula": "Sn2B2O5", "space_group": "P1", "property": "Seebeck coefficient against doping and temperature", "of": {"carriers": "holes"}, "method": {"name": "Boltzmann equation at a constant relaxation time, on HSE06's bands with spin–orbit coupling, as our own script fitted them to its levels and r²SCAN's", "program": "The DFT code and BoltzTraP2 26.3.1", "known_error": "In our only tests with gaps over 1 eV in r²SCAN, on three oxides and TiCoSb, whose gaps reach 2.2 eV, it fell short of all 14 measured coefficients, typically by a third."}, "notes": ["BoltzTraP2 interpolated the bands from 268 k-points that symmetry leaves distinct, and misses further points near the edges by about 1 meV.", "Each mass is that of one parabolic band with as many holes and the same conductivity or Seebeck coefficient.", "The values without an axis are for grains of all orientations side by side. In so low a symmetry the axes are the conductivity's principal ones, which are found anew at each doping and temperature.", "While one sign of carrier conducts, the coefficient depends on how the relaxation time changes with energy, and not on its length. The second set of values has scattering in proportion to the density of states, which in doped crystals missed measurements by more, nearly always falling short, and sometimes had the wrong sign.", "The highest power factor is sought among the dopings of 10¹⁷ to 10²¹ per cm³ that give the coefficient the carriers' own sign, and leave the Fermi level within 0.5 eV of the gap.", "Doping only moves the Fermi level in the static crystal's bands, which is crude at 10²¹ per cm³. Phonon drag and polarons are left out, and whether the crystal can be so doped or so heated isn't calculated.", "The remaining notes are on the crystal's structure and ground state.", "The gap in r²SCAN is typically 20 to 30% too narrow, by our tests."], "structure": {"cell": {"a": 6.851, "b": 7.158, "c": 7.808, "alpha": 76.76, "beta": 77.17, "gamma": 72.99}, "sites": [["Sn", "1a", 0, 0, 0], ["Sn", "1a", 0.003, 0.0504, 0.5154], ["Sn", "1a", 0.1807, 0.5266, 0.3263], ["Sn", "1a", 0.5665, 0.9472, 0.8605], ["Sn", "1a", 0.6698, 0.468, 0.648], ["Sn", "1a", 0.7456, 0.4684, 0.179], ["B", "1a", 0.0379, 0.6313, 0.7962], ["B", "1a", 0.1864, 0.2974, 0.6969], ["B", "1a", 0.1968, 0.3375, 1.0013], ["B", "1a", 0.4974, 0.8446, 0.3984], ["B", "1a", 0.5226, 0.1455, 0.1619], ["B", "1a", 0.533, 0.1466, 0.4837], ["O", "1a", 0.0143, 0.259, 0.0804], ["O", "1a", 0.0453, 0.1679, 0.7296], ["O", "1a", 0.0676, 0.5101, 0.6732], ["O", "1a", 0.1181, 0.5547, 0.9507], ["O", "1a", 0.3061, 0.2517, 0.8409], ["O", "1a", 0.3227, 0.2792, 0.521], ["O", "1a", 0.3335, 0.3052, 0.1322], ["O", "1a", 0.4745, 0.9525, 0.2322], ["O", "1a", 0.5006, 0.6479, 0.4407], ["O", "1a", 0.5268, 0.9387, 0.5238], ["O", "1a", 0.6173, 0.2021, 0.2935], ["O", "1a", 0.6654, 0.1646, 0.6024], ["O", "1a", 0.6719, 0.1241, 0.9962], ["O", "1a", 0.903, 0.4072, 0.4052], ["O", "1a", 0.9259, 0.8256, 0.7657]], "relaxed_in": "r²SCAN", "starting_structure": "a guess, made by putting other elements into another crystal's structure, and relaxing or resizing it with learned potentials"}, "values": {"net_doping_per_cm3": [1e+18, 1e+19, 1e+20, 1e+21], "seebeck_coefficient_microvolt_per_K": {"300 K": [719, 521, 323, 122], "600 K": [746, 548, 348, 140], "900 K": [758, 560, 361, 154]}, "seebeck_coefficient_with_scattering_by_density_of_states_microvolt_per_K": {"300 K": [687, 489, 294, 114], "600 K": [749, 551, 352, 154], "900 K": [778, 580, 382, 183]}, "seebeck_coefficient_by_axis_microvolt_per_K": {"best conducting": {"300 K": [729, 531, 333, 136], "600 K": [756, 557, 358, 149], "900 K": [766, 568, 368, 161]}, "second": {"300 K": [708, 509, 310, 100], "600 K": [729, 531, 331, 121], "900 K": [741, 542, 343, 134]}, "third": {"300 K": [710, 511, 313, 112], "600 K": [742, 544, 344, 138], "900 K": [762, 563, 364, 160]}}, "conductivity_over_relaxation_time_1e18_per_ohm_m_s": {"300 K": [0.0057, 0.057, 0.56, 4.9], "600 K": [0.0039, 0.039, 0.38, 3.3], "900 K": [0.0029, 0.029, 0.29, 2.5]}, "conductivity_over_relaxation_time_by_axis_1e18_per_ohm_m_s": {"best conducting": {"300 K": [0.0092, 0.092, 0.91, 8.5], "600 K": [0.0068, 0.068, 0.68, 6.1], "900 K": [0.0053, 0.053, 0.53, 4.7]}, "second": {"300 K": [0.006, 0.06, 0.59, 4.6], "600 K": [0.0036, 0.036, 0.35, 2.8], "900 K": [0.0025, 0.025, 0.24, 2.0]}, "third": {"300 K": [0.0018, 0.018, 0.18, 1.5], "600 K": [0.0012, 0.012, 0.11, 0.97], "900 K": [0.00087, 0.0087, 0.086, 0.75]}}, "fermi_level_below_the_valence_band_top_eV": {"300 K": [-0.16, -0.1, -0.04, 0.03], "600 K": [-0.37, -0.25, -0.13, 0.0], "900 K": [-0.59, -0.41, -0.23, -0.03]}, "conductivity_mass_in_electron_masses": {"300 K": [5.0, 5.0, 5.0, 5.8], "600 K": [7.3, 7.3, 7.4, 8.5], "900 K": [9.7, 9.8, 9.9, 11]}, "seebeck_mass_in_electron_masses": {"300 K": [5.8, 5.7, 5.7, 4.6], "600 K": [3.5, 3.5, 3.5, 2.8], "900 K": [2.6, 2.6, 2.5, 2.1]}, "highest_power_factor_over_relaxation_time_1e10_W_per_m_K2_s": {"300 K": 8.9, "600 K": 7.6, "900 K": 6.5}, "doping_at_that_power_factor_per_cm3": {"300 K": 5e+20, "600 K": 5e+20, "900 K": 6e+20}, "seebeck_coefficient_at_that_power_factor_microvolt_per_K": {"300 K": 187, "600 K": 202, "900 K": 200}, "gap_of_these_bands_eV": 3.17}, "ground_state": {"method": "r²SCAN", "program": "dft", "energy_above_hull_meV_per_atom": 31, "magnetic_order": "none"}, "notes_on_the_results": {"notes": ["The bands are r²SCAN's, corrected by a fit to HSE06's own levels at 37 k-points. Near the edges the fit misses a point that is left out of it by about 1 meV, on average.", "The bands have a gap of 3.17 eV, against a gap of 2.60 eV in r²SCAN with spin–orbit coupling.", "Within 0.3 eV of their top, the valence bands have maxima at a point near k = (0.13, −0.2, 0.44) (2 valleys, in one spin–orbit branch), at the zone-boundary point k = (0, 0.5, 0) (one valley, in one spin–orbit branch, 0.01 eV lower) and at the zone-boundary point k = (0, 0, 0.5) (one valley, 0.27 eV lower). Here k is in the reciprocal axes of the conventional cell. Valleys with a barrier of under 15 meV between them count as one. Where the coupling parts the spins, a valley that is named for a point may lie beside it."]}, "run_times": {"this_property": ["r²SCAN+SOC single point with band energies, 5 runs (27 atoms, 36 k-points): from 53 s (bands at 7 k-points) to 2.5 min (bands at 79 k-points) on 16 vCPUs, summing to 8.4 min.", "Gaussian-process model of a hybrid's correction to the bands, 3 runs: 3 s each on 4 vCPUs (AMD EPYC), summing to 9 s.", "HSE06+SOC single point with band energies, 3 runs (27 atoms, 12 k-points, light settings): from 2.8 min (bands at 9 k-points) to 5.9 min (bands at 12 k-points) on 32 vCPUs (Intel Xeon), summing to 12 min.", "BoltzTraP2, band interpolation and Boltzmann transport (27 atoms, 14 bands, 268 irreducible k-points): 6 s on 4 vCPUs (AMD EPYC).", "BoltzTraP2, band interpolation and search for valleys (27 atoms, 14 bands, 268 irreducible k-points): 2 s on 4 vCPUs (AMD EPYC).", "Together these used 8.8 vCPU-hours."]}}